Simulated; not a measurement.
{"formula": "Sr4RhO6", "space_group": "R-3c", "property": "surface energy and band edges", "of": {"face": "(0 2 -2 1)", "terminations": ["O, with Sr2O (out of Sr2O2) at 0.60 Å and O at 1.02 Å beneath it as cut", "O (out of Sr2O2), with O at 0.46 Å and Sr2Rh at 1.06 Å beneath it as cut"]}, "method": {"name": "r²SCAN on a slab, with HSE06 for the band edges that are marked so", "program": "dft", "known_error": "Magnets with a gap are untested, and on ten faces of other crystals ionisation energies were on average 0.8 eV too low in r²SCAN and 0.4 eV off in HSE06, and up to 1.7 and 1.1 too low."}, "notes": ["The slab was started in the crystal's magnetic order, and no other was tried at the face.", "The band edges given are the crystal's own.", "The surface stress is rough: in our test on one face of a metal, it went from 0.8 to 1.9 N/m with the mesh and the thickness.", "The moments are sizes, for each element's outermost atoms, however deep those lie. Each is within a sphere whose radius is about 0.4 of its atom's shortest bond, so a change in that bond at the face changes the value by that alone.", "The cut isn't flat, but goes round some atoms.", "The cut breaks 26.9 Sr–O (2.45 to 2.78 Å) and 1.2 Rh–O (2.08 Å) bonds per nm², for the two new faces together.", "The slab's two sides differ, so its energy and stress are their means, and any pair of numbers is in the order of the terminations.", "The slab's atoms weren't shaken in DFT, so any distortion that orders the orbitals at the face may have been missed. In our tests with a U on six faces whose ions have a choice of orbitals, shaking lowered two surface energies, by 12 and 23%.", "The slab is bare and stoichiometric. A learned potential (PET-OMat) chose its cut and starting positions, from which r²SCAN relaxed it, with its middle held. A reconstruction may have been missed.", "The remaining notes are on the crystal's structure and ground state.", "r²SCAN can choose the wrong magnetic order, or give one to a crystal that really has none."], "caution": "Some of these results are doubtful; see the notes after them.", "values": {"mean_surface_energy_J_per_m2": 1.19, "ionisation_energy_eV": [3.07, 3.65], "electron_affinity_eV": [2.97, 3.54], "ionisation_energy_hse06_eV": [3.85, 5.21], "electron_affinity_hse06_eV": [2.38, 3.75], "work_function_eV": [3.04, 3.61], "mean_tensile_surface_stress_averaged_over_directions_N_per_m": 0.5, "outer_atoms_move_out_from_slab_middle_A": [{"O": -0.13}, {"O": -0.03}], "moment_within_spheres_of_topmost_atoms_μB": [{"Rh": 0.78}, {"Rh": 0.66}], "their_moment_within_spheres_in_the_crystal_μB": [{"Rh": 0.52}, {"Rh": 0.52}]}, "structure": {"cell": {"a": 9.725, "c": 11.852}, "sites": [["Sr", "6a", 0, 0, 0.25], ["Sr", "18e", 0.3677, 0, 0.25], ["Rh", "6b", 0, 0, 0], ["O", "36f", 0.0267, 0.1842, 0.4009]], "relaxed_in": "r²SCAN", "starting_structure": "a calculated one from the Materials Project", "slab": {"atoms": 110, "thickness_A": 19.8, "surface_cell": {"a": 9.68, "b": 9.7, "gamma": 60.4}}}, "ground_state": {"method": "r²SCAN", "program": "dft", "energy_above_hull_meV_per_atom": 0, "magnetic_order": "ferromagnetic", "kind_of_order_is_decided_in_this_method": false}, "notes_on_the_results": {"notes": ["The slab has next to no gap. That may be because its faces have states of their own or charge passes between them, but also because its d or f electrons have filled other orbitals than in the crystal, so all its values are doubtful.", "HSE06 was run on a mesh that is coarse for a slab with no gap, so its band edges are less sure.", "HSE06 changes the step in potential across the face by 0.6 eV, far more than usual, so its band edges are less sure.", "Another cut of this face gives 1.24 J/m², as the mean of its two sides.", "The remaining notes are on the crystal's structure and ground state.", "The magnetic order is undecided, since the lowest states are too close to rank with confidence.", "A distortion to a lower symmetry strains the crystal by up to 0.8% and shifts atoms by up to 0.04 Å, which is averaged out in the structure that is given.", "Without a U, the gap in r²SCAN of a compound with moments on an open d shell can be several times too narrow.", "The ground state leaves out spin–orbit coupling, which is strong on Rh, and can change or remove the moments, and with them the order and any gap."]}, "run_times": {"this_property": ["The learned potential PET-OMat, first guess at the structure, which DFT may not use (22 atoms): 17 s on 4 vCPUs (Intel Xeon).", "The learned potential PET-OMat, screening and relaxations of candidate slabs, 4 runs: from 55 s (at most 96 atoms, 1 face) to 4.3 min (at most 96 atoms, 10 faces) on 16 vCPUs (AMD EPYC), summing to 9.5 min.", "r²SCAN relaxation in a fixed cell, 11 runs (spin-polarised, cell with vacuum): from 2.4 min (44 atoms, 16 k-points, 6 steps) to 17 min (110 atoms, 16 k-points, 7 steps) on 16 vCPUs (AMD EPYC), summing to 72 min.", "r²SCAN single point, 23 runs (spin-polarised): from 20 s (22 atoms, 5×5×5 k-mesh) to 25 min (110 atoms, 36 k-points, cell with vacuum) on 16 vCPUs (AMD EPYC), summing to 2.4 h.", "r²SCAN single point with band energies, 5 runs (spin-polarised): from 11 s (22 atoms, 54 k-points, bands at 1 k-point) to 23 min (110 atoms, 36 k-points, bands at 14 k-points, cell with vacuum) on 16 vCPUs (AMD EPYC), summing to 58 min.", "r²SCAN single point with band energies (22 atoms, 3×3×3 k-mesh, bands at 1 k-point, spin-polarised): 19 s on 4 vCPUs (AMD EPYC).", "HSE06 single point with band energies (22 atoms, 3×3×3 k-mesh, bands at 3 k-points, spin-polarised): 83 s on 16 vCPUs (AMD EPYC).", "HSE06 single point, 4 runs (spin-polarised, cell with vacuum): from 7.0 min (44 atoms, 9 k-points) to 14 min (66 atoms, 9 k-points) on 16 vCPUs (AMD EPYC), summing to 43 min.", "Together these used 88 vCPU-hours.", "These runs were for 4 cuts of its faces together."]}}